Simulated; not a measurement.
{"formula": "NbV6W", "space_group": "Amm2", "property": "Bader charges", "method": {"name": "r²SCAN, with Bader's analysis of the density", "program": "our DFT code", "known_error": "In our tests on over 100 crystals, our DFT code's and VASP's mean charges of an element differed by 0.01 e in the median, and by about 0.3 e at most, in perchlorates, where our DFT code's match a calculation with all the electrons."}, "notes": ["Sites are numbered by element in the order of the structure's list, and are given only where an element's atoms differ by 0.05 e or more.", "A Bader charge is not an oxidation state: in a salt it's usually smaller, and in an alloy it also counts how the atoms share the space.", "Our own script averages the atoms' charges, and gives any maximum of the density on a bond between two like atoms of a non-metal or metalloid to those atoms.", "Electrons between the atoms, as in an electride, count as an atom's unless the density has a maximum there.", "The values leave out spin–orbit coupling.", "The remaining notes are on the crystal's structure and ground state.", "r²SCAN can give a metal moments that are too large, or that the real one lacks, and can choose the wrong order."], "values": {"mean_charges_e": {"Nb": -0.16, "V": 0.26, "W": -1.4}, "charges_of_unlike_sites_e": {"V1": 0.21, "V2": 0.21, "V3": 0.29, "V4": 0.28}, "mean_basin_volumes_Å3": {"Nb": 17.2, "V": 12.6, "W": 21.5}}, "structure": {"cell": {"a": 4.329, "b": 6.129, "c": 8.616}, "sites": [["Nb", "2a", 0, 0, 0], ["V", "2a", 0, 0, 0.4912], ["V", "2b", 0.5, 0, 0.2523], ["V", "4d", 0, 0.2513, 0.2475], ["V", "4e", 0.5, 0.2462, 0.4947], ["W", "2b", 0.5, 0, 0.7424]], "relaxed_in": "r²SCAN", "starting_structure": "a calculated one from the Alexandria database"}, "ground_state": {"method": "r²SCAN", "program": "our DFT code", "energy_above_hull_meV_per_atom": 66, "magnetic_order": "antiferromagnetic"}, "run_times": {"this_property": ["Our DFT code, r²SCAN single point with Bader charges (16 atoms, 384 k-points, spin-polarised): 1.8 min on 16 vCPUs (AMD EPYC)."]}}